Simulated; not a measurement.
{"formula": "SrCaMgSbAs", "space_group": "Cmc2_1", "property": "point defect", "of": {"defect": "C on Sb's site"}, "method": {"name": "HSE06 supercell at one k-point, with the atoms held where r²SCAN+rVV10 left them after a search in PBEsol, and corrected for its size", "program": "VASP 6.6.1, with our DFT code for the band gap and the permittivities, and pydefect 0.10.1 for the correction"}, "notes": ["Charges from +3 to −1 were calculated, in a supercell of 50 atoms whose images lie 11.7 Å apart. There, at one mean-value k-point, away from Γ, VASP relaxed 17 defect structures with PBEsol, and then, with r²SCAN+rVV10, the best at each charge that the defect held. A relaxation stops, often at its first step in the second functional, once it is predicted to gain under 4 meV more in the first or 8 meV in the second, and that gain is counted. One that runs out of steps may have up to 50 meV left. The size correction (after Kumagai and Oba) uses a static permittivity of 13.5 to 15.1 by axis.", "Only the nearest neighbours are listed, so longer bonds may be left out.", "The remaining notes are on the crystal's structure and ground state.", "The gap in r²SCAN+rVV10 is typically 20 to 30% too narrow, by our tests.", "With spin–orbit coupling a gap in r²SCAN+rVV10 is usually too narrow, so it needn't be nearer the real one than the gap without."], "caution": "Some of these results are doubtful; see the notes after them.", "values": {"host_band_gap_eV": 1.56, "stable_charges": [2, 1, 0, -1], "transition_levels": [{"charges": "+2/+1", "above_valence_band_eV": 0.11, "below_conduction_band_eV": 1.45}, {"charges": "+1/0", "above_valence_band_eV": 0.2, "below_conduction_band_eV": 1.36}, {"charges": "0/-1", "above_valence_band_eV": 0.78, "below_conduction_band_eV": 0.78}]}, "structure": {"cell": {"a": 4.494, "b": 17.094, "c": 7.605}, "sites": [["Sr", "4a", 0, 0.2106, 0], ["Ca", "4a", 0, 0.0344, 0.3557], ["Mg", "4a", 0, 0.4036, 0.1879], ["Sb", "4a", 0, 0.4348, 0.5639], ["As", "4a", 0, 0.1676, 0.5975]], "relaxed_in": "r²SCAN+rVV10", "starting_structure": "a calculated one from the Open Quantum Materials Database"}, "ground_state": {"method": "r²SCAN+rVV10", "program": "our DFT code", "energy_above_hull_meV_per_atom": 0, "magnetic_order": "none"}, "notes_on_the_results": {"notes": ["VASP then ran HSE06 on six of the defect's structures and on the perfect cell, with the atoms held. Those are the states that were stable in r²SCAN or might become so, and the hybrid hasn't tested any other charge. The valence-band top is the perfect cell's highest level, moved by r²SCAN's step from its k-point to the true top, and the gap of 1.6 eV is HSE06's by our DFT code. These values leave out spin–orbit coupling, which narrows the ground state's gap by 0.14 eV.", "As the Fermi level rises through the gap, the defect's charge goes from +2 to +1, then 0, then −1. (+2/+1) lies 0.11 eV above the valence-band top and 1.45 eV below the conduction-band bottom. (+1/0) lies 0.20 eV above the valence-band top and 1.36 eV below the conduction-band bottom. (0/−1) lies 0.78 eV above the valence-band top and 0.78 eV below the conduction-band bottom.", "Counting from the valence-band top, the study from r²SCAN+rVV10's energies, in the same gap, has (+2/0) at 0.08 eV; (0/−1) at 0.76 eV.", "At a charge of −1, it has 2 Mg at 2.27 Å and 4 Ca at 2.64 to 3.11 Å, where Sb had 2 Mg at 2.91 Å, 4 Ca at 3.20 to 3.23 Å and 2 Sr at 3.39 Å (of which 2 Sr are now 3.69 to 3.71 Å away), and lies 0.6 Å off the site. At a charge of 0, with one unpaired electron and 74% of the atoms' spin on one C, it has 2 Mg at 2.27 Å and 3 Ca at 2.61 to 3.38 Å, where Sb had 2 Mg at 2.91 Å, 4 Ca at 3.20 to 3.23 Å and 2 Sr at 3.39 Å (of which 2 Sr are now 3.80 Å away and 1 Ca is now 3.41 Å away), and lies 0.7 Å off the site. At a charge of +1, it has 2 Mg at 2.13 to 2.21 Å, 2 Ca at 2.45 Å and 1 Sb at 2.47 Å, where Sb had 2 Mg at 2.91 Å, 4 Ca at 3.20 to 3.23 Å and 2 Sr at 3.39 Å (of which 2 Sr are now 4.43 to 4.48 Å away and 2 Ca are now 4.29 to 4.32 Å away), and lies 1.7 Å off the site. At a charge of +2, with one unpaired electron and 67% of the atoms' spin on one C, it has 2 Mg at 2.19 to 2.30 Å, 1 Sb at 2.28 Å and 2 Ca at 2.47 Å, where Sb had 2 Mg at 2.91 Å, 4 Ca at 3.20 to 3.23 Å and 2 Sr at 3.39 Å (of which 2 Sr are now 4.62 to 4.66 Å away and 2 Ca are now 4.50 Å away), and lies 1.9 Å off the site.", "That near the valence-band top, and at so high a charge, (+2/+1) may not lie in the gap at all, given the error of the correction for the cell's size.", "The charge +1 is stable by only 0.05 eV, which is within this method's error, so it may not be stable at all."], "on_the_method": {"known_error": "Only two deep acceptors' levels were checked, which were 0.06 and 0.13 eV deeper than measured."}}, "run_times": {"this_property": ["Our DFT code, r²SCAN single point, 2 runs (10 atoms): 16 s (45 k-points) and 40 s (160 k-points) on 4 vCPUs (Intel Xeon).", "Our DFT code, r²SCAN single point with band energies, 2 runs (10 atoms, 45 k-points): 20 s (bands at 8 k-points) and 54 s (bands at 62 k-points) on 4 vCPUs (Intel Xeon).", "Our DFT code, HSE06 single point with band energies (10 atoms, 48 k-points, bands at 1 k-point): 2.4 min on 16 vCPUs (Intel Xeon).", "Our DFT code, r²SCAN single point with band energies (10 atoms, 80 k-points, bands at 4 k-points): 21 s on 4 vCPUs (Intel Xeon).", "Our DFT code, r²SCAN DFPT Γ-point phonons, permittivity and Born charges with their ground state (10 atoms, 80 k-points, further k-points of its own for the field's response): 56 s on 16 vCPUs (AMD EPYC).", "pydefect, finite-size charge corrections, 28 runs: 2 to 4 s each on 4 vCPUs, summing to 72 s.", "Its runs, timed or not, include those on the perfect crystal, and the semilocal search for the defect's structures."]}}